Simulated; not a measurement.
{"formula": "Cu2ZrTeSe2", "space_group": "C2/m", "property": "refractive index and optical absorption", "method": {"name": "r²SCAN by independent particles, moved to HSE06's gap, without excitons, local fields, phonons or spin–orbit coupling", "program": "dft", "known_error": "In our tests on 54 crystals with direct gaps over 1.2 eV, it missed the refractive index measured below the gap by 3% on average, while Abbe numbers were about a quarter too high, and absorption near the edge was often only half the measured."}, "notes": ["The onsets share the error of HSE06's gap. In our tests on nine compounds of Cu with an early transition metal, HSE06 was usually too wide, by 0.3 eV on average, and in two such oxides of Ag it was within 0.25.", "Coordinates of k are in the reciprocal axes of the conventional cell.", "The remaining notes are on the crystal's structure and ground state.", "r²SCAN puts Cu's and Ag's filled d levels too high, so such a compound's gap is typically 0.6 to 1.1 eV too narrow, and can close."], "caution": "Some of these results are doubtful; see the notes after them.", "values": {"refractive_index_at_long_wavelengths": 3.35, "electronic_permittivity": 11.2, "refractive_index_at_589_nm": 4.19, "refractive_index_at_589_nm_by_polarisation": {"at 39° from a": 3.66, "along b": 4.03, "at 32° from c": 4.82}, "birefringence_at_long_wavelengths": 0.127, "birefringence_at_589_nm": 1.16, "abbe_number": null, "onset_of_direct_absorption_at_1_per_μm_eV": 1.03, "onset_above_band_gap_eV": 0.35, "onset_of_direct_absorption_at_10_per_μm_eV": 1.8, "direct_absorption_at_589_nm_per_μm": 16, "efficiency_of_an_ideal_solar_cell_0.5_μm_thick_by_direct_absorption_percent": 16.9}, "structure": {"cell": {"a": 19.488, "b": 3.943, "c": 6.998, "beta": 96.8}, "sites": [["Cu", "4i", 0.0449, 0, 0.157], ["Cu", "4i", 0.2867, 0, 0.5646], ["Zr", "4i", 0.3506, 0, 0.9504], ["Te", "4i", 0.4189, 0, 0.6216], ["Se", "4i", 0.0852, 0, 0.846], ["Se", "4i", 0.2468, 0, 0.2198]], "relaxed_in": "r²SCAN", "starting_structure": "a calculated one from the Open Quantum Materials Database"}, "ground_state": {"method": "r²SCAN", "program": "dft", "energy_above_hull_meV_per_atom": 40, "magnetic_order": "none"}, "notes_on_the_results": {"notes": ["Every transition is moved up by 0.47 eV, which makes the least direct gap 0.82 eV, as in HSE06. The band gap in HSE06 is 0.68 eV, and without phonons nothing is absorbed between the two.", "The transition across r²SCAN's least direct gap, at the zone-boundary point k = (1, 0, 0), is weak: its Kane energy 2|p|²/m is 0.01 eV, as a mean over polarisations. The first transition at that point whose mean Kane energy is 1 eV or more lies 0.72 eV higher.", "Some polarisation reaches 1 per μm at 0.93 eV, and at 1.29 eV all of them do, a spread of 0.37 eV. The first polarisation lies along b and the last perpendicular to the ab plane, 90° apart.", "Up to 8 eV, the mean ε₂, smoothed by 0.1 eV, has a peak of 13 at 2.5 eV.", "Light of 589 nm lies above the direct gap, so the index there is the real part of a complex one, which we haven't tested and which can change fast with the wavelength. The mean index doesn't rise from 656 nm to 486, where it is 3.91 and 3.67, so it has no Abbe number.", "Sunlight (AM1.5G) offers 61.1 mA/cm² above the band gap of 0.68 eV, of which a film 500 nm thick on a mirror, with no reflection at its front, absorbs 46.2 by direct transitions. With only the radiative loss of a perfect absorber with that gap, a film's efficiency would be 16.9%. That is as uncertain as the absorption near the edge.", "The shift exceeds the gap that it corrects, so the strength of the absorption near the edge is uncertain. If p, d or f levels of Te form a band edge, spin–orbit coupling mixes them, which can brighten a weak or forbidden transition, though not one that parity forbids, and can shrink the spread between polarisations."]}, "run_times": {"this_property": ["HSE06 single point with band energies, 2 runs (12 atoms, 64 k-points): 35 s (bands at 5 k-points) and 46 s (bands at 4 k-points) on 16 vCPUs (AMD EPYC).", "HSE06 single point (12 atoms, 64 k-points): 22 s on 16 vCPUs (AMD EPYC).", "r²SCAN single point with independent-particle optics (12 atoms, 135 k-points, 159 bands, k·p interpolation between the k-points): 2.2 min on 4 vCPUs (AMD EPYC).", "r²SCAN single point with independent-particle optics (12 atoms, 135 k-points, 1 k-point for the optics, 26 empty bands): 52 s on 4 vCPUs (AMD EPYC).", "Together these used 40 vCPU-minutes."]}}